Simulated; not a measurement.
{"formula": "MgCd3O4", "space_group": "P-43m", "property": "point defect", "of": {"defect": "interstitial H"}, "method": {"name": "r²SCAN supercell at one k-point, searched from several starting structures in PBEsol, corrected for its size, and set against HSE06's band edges", "program": "VASP 6.6.1, with our DFT code for the band edges and the permittivity, and pydefect 0.10.1 for the correction", "known_error": "Hydrogen's levels were 0.07 eV from measured ones on average in eight semiconductors; formation energies were 0.5 eV off for Schottky and Frenkel pairs, nearly all in halides, and a like calculation of neutral oxygen vacancies was 0.8 eV off."}, "notes": ["Charges from +1 to −1 were calculated, in a supercell of 64 atoms whose images lie 9.9 Å apart. There, at one mean-value k-point, away from Γ, VASP relaxed ten defect structures with PBEsol, and then, with r²SCAN, the best at each charge that the defect held. A relaxation stops, often at its first step in the second functional, once it is predicted to gain under 4 meV more in the first or 8 meV in the second, and that gain is counted. One that runs out of steps may have up to 50 meV left. The size correction (after Kumagai and Oba) uses a static permittivity of 9.4.", "Only its likeliest places were calculated, so a lower one may have been missed. Only the nearest neighbours are listed, so longer bonds may be left out.", "The remaining notes are on the crystal's structure and ground state.", "The gap of an oxide of Zn, Cd, In or tetravalent Sn in r²SCAN is often half the real one."], "caution": "Some of these results are doubtful; see the notes after them.", "values": {"host_band_gap_eV": 1.83, "stable_charges": [1, 0], "transition_levels": [{"charges": "+1/0", "above_valence_band_eV": 1.8, "below_conduction_band_eV": 0.03, "kind": "shallow donor"}], "formation_energy_with_fermi_level_at_valence_band_top_eV": {"+1": -1.4, "0": 0.4}, "formation_energy_with_fermi_level_in_mid_gap_eV": -0.48, "growth_for_these_energies": {"favours_the_defect": "most", "chemical_potentials_from_elements_at_0_K_eV": {"H": -0.71}, "in_equilibrium_with": ["H₂ gas at 1000 K and 1 bar"]}}, "structure": {"cell": {"a": 4.938}, "sites": [["Mg", "1a", 0, 0, 0], ["Cd", "3c", 0, 0.5, 0.5], ["O", "4e", 0.2315, 0.2315, 0.2315]], "relaxed_in": "r²SCAN", "starting_structure": "a calculated one from the Alexandria database"}, "ground_state": {"method": "r²SCAN", "program": "our DFT code", "energy_above_hull_meV_per_atom": 110, "magnetic_order": "none"}, "notes_on_the_results": {"notes": ["Aligned by the mean electrostatic potential, HSE06's valence-band top lies 0.70 eV below r²SCAN's, and its conduction-band bottom 0.27 eV above r²SCAN's, whose gap is 0.85 eV with the supercell's settings. Unless it is said below, a deep level stays put while those edges move, so its depth changes by that edge's shift.", "The level (+1/0) is shallow: no deeper state of its electron was found by a search that began in PBEsol, and a hydrogen-like model with a calculated band mass of 0.19 free-electron masses binds it by roughly 0.029 eV.", "At a charge of +1, it has 1 O at 0.98 Å.", "With the Fermi level at the valence-band top, the formation energy is 4.58 eV at a charge of −1. By these runs that charge is never stable, and in a larger cell the defect may not keep it.", "H₂ is taken as no richer than at 1000 K and 1 bar, and all else is at 0 K. Steam and hydrogen's other gaseous compounds are counted only as solids at 0 K, so in a crystal that hydrogen reduces easily the true formation energy is higher. With the Fermi level less than 1.40 eV above the valence-band top its energy is below zero, so it would form until it had pushed the Fermi level back.", "The remaining notes are on the crystal's structure and ground state.", "Another structure of this formula, one built by analogy with a form of CaCd₃O₄, in space group Cmmm, lies 49 meV per atom below the crystal."]}, "run_times": {"this_property": ["Our DFT code, r²SCAN single point (8 atoms, 5×5×5 k-mesh): 4 s on 4 vCPUs (AMD EPYC 9R45).", "Our DFT code, HSE06 single point (8 atoms, 128 k-points): 15 s on 16 vCPUs (AMD EPYC).", "Our DFT code, HSE06 single point with band energies (8 atoms, 128 k-points, bands at 1 k-point): 24 s on 16 vCPUs (AMD EPYC).", "Our DFT code, r²SCAN single point with band energies (8 atoms, 256 k-points, bands at 4 k-points): 8 s on 4 vCPUs (AMD EPYC).", "Our DFT code, r²SCAN DFPT Γ-point phonons, permittivity and Born charges with their ground state (8 atoms, 256 k-points, further k-points of its own for the field's response): 47 s on 16 vCPUs (AMD EPYC).", "pydefect, finite-size charge corrections, 10 runs: 2 to 3 s each on 4 vCPUs, summing to 21 s.", "Its runs, timed or not, include those on the perfect crystal, and any on an element, but not those behind its hull of competing phases."]}}